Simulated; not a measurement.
{"formula": "Zr4In2N", "space_group": "I4_1/amd", "property": "plasma frequency and Fermi velocity", "method": {"name": "r²SCAN", "program": "The DFT code and BoltzTraP2 26.3.1", "known_error": "In our tests on 28 metals, its plasma frequencies missed the measured ones by 13% in the median and were mostly too high, most of all in the magnets Fe and FeSn, at 1.7 and 2.6 times the measured."}, "notes": ["BoltzTraP2 interpolated the bands from 1300 irreducible k-points. The sums over the Fermi surface are at 300 K, without spin–orbit coupling. The plasma frequency is Drude's, unscreened. All electrons are taken to have one mean free path λ, which isn't calculated. Correlations that make electrons heavier are left out."], "structure": {"origin_choice": 2, "cell": {"a": 4.411, "c": 28.132}, "sites": [["Zr", "8e", 0, 0.25, 0.1235], ["Zr", "8e", 0, 0.25, 0.792], ["In", "8e", 0, 0.25, 0.294], ["N", "4a", 0, 0.75, 0.125]], "relaxed_in": "r²SCAN", "starting_structure": "a calculated one, made by putting other elements into a structure from the Materials Project or the Crystallography Open Database and relaxing it with the learned potential PET-OMat"}, "values": {"plasma_frequency_eV": 1.9, "rms_fermi_velocity_1e5_m_per_s": 2.57, "resistivity_times_mean_free_path_1e-16_ohm_m2": 37.7, "lowest_plasma_frequency_eV": 1.81, "highest_plasma_frequency_eV": 2.08, "resistivity_times_mean_free_path_along_best_axis_1e-16_ohm_m2": 31.8, "resistivity_times_mean_free_path_along_worst_axis_1e-16_ohm_m2": 41.6}, "ground_state": {"method": "r²SCAN", "program": "dft", "energy_above_hull_meV_per_atom": 52, "magnetic_order": "none"}, "notes_on_the_results": {"notes": ["The plasma frequency is 1.81 eV in the ab plane and 2.08 along c, with a root mean square of 1.90. On their own k-mesh, these sums have 0.41 states per eV and atom at the Fermi level.", "The resistivity times λ is 41.6 × 10⁻¹⁶ Ω m² in the ab plane and 31.8 along c, with a harmonic mean of 37.7."]}, "run_times": {"this_property": ["r²SCAN single point with band energies, 7 runs (14 atoms, 243 k-points): from 10 s (bands at 35 k-points) to 60 s (bands at 1,300 k-points) on 16 vCPUs (AMD EPYC), summing to 3.0 min.", "BoltzTraP2, band interpolation and Boltzmann transport, 4 runs (14 atoms, 9 bands): from 4 s (35 irreducible k-points) to 16 s (1,300 irreducible k-points) on 4 vCPUs (AMD EPYC), summing to 29 s.", "Together these used 50 vCPU-minutes."]}}